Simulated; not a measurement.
{"step": "N2O* → NO* + N*", "covered_by": "dmpd*, 2 in the cell, or 1.3 a nm²", "abbreviations": {"dmpd": "2,4-dimethylpentadienyl, C7H11"}, "face": "Ru(0001)", "about": "Part of a network of reactions for the thermal atomic layer deposition of Ru on itself. The slab was cut from the crystal at rev-vdW-DF2's lattice (a = 2.711, c = 4.276 Å), and is 6.4 Å thick, with its lowest 50% of atoms held. In rev-vdW-DF2's tests of this slab with Cl, CO and an adatom, a finer k-mesh than the energies' moved an energy of adsorption by up to 0.01 eV (0.5%), a wider cell (where the site was the same) by 0.01 eV (0.6%), and more held layers by 0.07 eV (3.3%), where the percentages are of those energies' mean size.", "method": "Plane-wave PAW DFT in our DFT code. rev-vdW-DF2 made the structures and vibrations, from starts that learned potentials proposed, and r²SCAN+rVV10, optB88-vdW and RPBE are single points on those structures. optB88-vdW is close kin to rev-vdW-DF2, so their agreement shows little. RPBE has no dispersion, so it binds large fragments too weakly, to the slab and to each other. A star marks what is adsorbed. Energies are electronic, with no zero-point energy unless they say so. PET-MAD ran with D3 dispersion. The slab is Ru100, with its lowest 50 atoms held, in a cell of 1.59 nm² by 25 Å, with a dipole correction. Its k-mesh is 2×2 shifted for structures and 3×3 shifted for energies, which are extrapolated from a Gaussian smearing of 0.2 eV. Each energy had a search for lower electronic states. rev-vdW-DF2's also tested for a magnet, and the other methods have spin only where it found one. In a bond or a structure the slab's atoms are marked (s) and the layer's (l), and z is from the slab's highest atom under the layer alone. Atoms count as bonded within 1.22 times the sum of their covalent radii plus 0.1 Å, and hollows of different stacking aren't told apart. Wavenumbers are with the slab held still, so by the reduced mass the stretch of a bond to one of its atoms is too low, by up to about half where that atom is much the lighter. The layer is held still too, so the stretch of a heavy atom's bond to one of its light atoms can be several times too low. The layer's copies are spectators, and whatever the equation names is added to them. Every structure has that same count, which stay whole on the slab but are arranged anew, and its energy is taken against the layer alone, as its own search arranged it, which needn't be the lowest way. What is added can squeeze the spectators into the rest of a small cell, which can cost more than on a wide face at this coverage. Only a metal atom that is added, bare or in a complex, may bond to spectators, and not if one of its ligands is their like. Any other bond to one counts as another species, and so as another step. Whether such a layer would form, or last at a process's temperature, isn't tested here. Each reactant and product is at its lowest found, in a cell of its own with the whole layer. But N2O* was sought by landing the free molecule, so a lower form may lie behind a barrier. A path may pass through such a form, and the values still count from the given one.", "the_layer_alone_in_rev-vdW-DF2": {"copies_by_their_bonds": {"C to 1 Ru (×3); C to 3 Ru (×2); H to 1 Ru": 2}}, "search": "The learned potential PET-MAD began 18 scans and 40 guesses with the bonds half made, tried tops in 64 further arrangements of the spectators, and refined the lowest. DFT tried 3 of its lowest paths, and a lower one may exist. Moves between sites, of the spectators too, are taken to be faster than the step.", "known_errors": ["Against 15 barriers of small molecules on Ru, Rh, Ir and NiAl, derived from measurements (three are those of functionals that match molecular beams, one of them RPBE), the mean absolute error was 0.41 eV (46% of the mean size) in rev-vdW-DF2, 0.50 (55%) in r²SCAN+rVV10, 0.35 (39%) in optB88-vdW and 0.16 (18%) in RPBE. On average rev-vdW-DF2 put the 7 from the gas 0.56 eV (77%) too low, the 5 splittings on the surface 0.29 eV (31%) too low and the 3 recombinations 0.28 eV (22%) too high. In rev-vdW-DF2, 29 differences between them of over 0.2 eV (0.87 on average) were 58% off, and 86% had the right sign. So rev-vdW-DF2 missed our pass mark (0.2 eV and 25%, with differences under 50% off and 85% right in sign). RPBE met it. Trends between faces are barely tested. No measured case had a halogen, a precursor or a large ligand, or was on Mo or a silicide.", "That check is of clean faces. Among spectators only two values were checked, water's binding among O on Ru and CO's barrier to burning among O on Rh (with 0.44 of a layer, against the measured 0.5), and the mean absolute error was 0.18 eV (20% of the mean size) in rev-vdW-DF2, 0.33 (37%) in r²SCAN+rVV10, 0.18 (21%) in optB88-vdW and 0.27 (30%) in RPBE. These are too few for a pass.", "A lower arrangement may exist. A fragment that is no step's reactant has seldom had such a start.", "Of 161 random states and tops on covered faces, a search twice as long from another seed found one lower by over 0.1 eV for 29 (18%), by 1.12 eV at most, and only a higher one for 25. It found one for 1 of the 2 that had none.", "In 14 random cases with no spin in the narrower cells, VASP's r²SCAN+rVV10 gave the saddles' heights over their two ends within 0.008 eV of this program's on average (1.0% of their mean size), and 0.04 eV at worst."], "outcome": "The top is a saddle that was converged on DFT's forces, with a negative curvature along its mode. DFT relaxations from its two sides gave the structures before and after it. Those could stop at 0.05 eV/Å, so either may be a shelf and no true minimum.", "top_above_the_reactants_eV": {"covered": {"rev-vdW-DF2": 0.19, "r²SCAN+rVV10": 0.2, "optB88-vdW": 0.21, "RPBE": 0.14, "range": "0.07 eV, 38% of their mean size (0.02 eV without RPBE)"}}, "top_above_the_free_molecule_eV": {"covered": {"rev-vdW-DF2": -1.31, "r²SCAN+rVV10": -1.46, "optB88-vdW": -1.33, "RPBE": -0.27, "range": "1.19 eV, 109% of their mean size (0.15 eV without RPBE)", "signs": "agree"}, "clean": {"rev-vdW-DF2": -1.18, "r²SCAN+rVV10": -1.37, "optB88-vdW": -1.15, "RPBE": -0.15}}, "top_above_the_products_eV": {"covered": {"rev-vdW-DF2": 2.3, "r²SCAN+rVV10": 2.41, "optB88-vdW": 2.28, "RPBE": 2.31, "range": "0.13 eV, 6% of their mean size (0.13 eV without RPBE)"}, "clean": {"rev-vdW-DF2": 2.23, "r²SCAN+rVV10": 2.34, "optB88-vdW": 2.22, "RPBE": 2.25}}, "reaction_energy_eV": {"covered": {"rev-vdW-DF2": -2.11, "r²SCAN+rVV10": -2.21, "optB88-vdW": -2.07, "RPBE": -2.17, "range": "0.14 eV, 7% of their mean size (0.14 eV without RPBE)", "signs": "agree"}}, "rise_of_the_top_from_the_clean_face_eV": {"rev-vdW-DF2": -0.13, "r²SCAN+rVV10": -0.09, "optB88-vdW": -0.18, "RPBE": -0.12, "range": "0.09 eV, 69% of their mean size (0.09 eV without RPBE)", "signs": "agree"}, "entrance": "PET-MAD pressed the molecule through the layer onto the slab and lifted it off in several ways, and DFT relaxed only the highest point of the lowest one or two, with the height of its centre held and springs that keep its bonds from stretching far, which can raise it. A point whose layer then moved by over 0.8 Å is passed over, so the easiest way in may be lower. It lay 5.5 Å from the slab, and at -0.17 eV against the free molecule in rev-vdW-DF2. So no clear barrier over the gas was seen, but the potential may hide one further in. The layer moved by up to 0.6 Å in that relaxation, so a point further in may lie higher.", "rates": {"about": "By transition-state theory, at kT/h over the highest in free energy of the top and the two sides, with no tunnelling, diffusion or count of equivalent paths. Where two fragments meet, a constant is per site, and is to be multiplied by both coverages. The adsorbate's atoms vibrate harmonically on a rigid slab, with imaginary modes and those under 50 cm⁻¹ raised to that, which understates the entropy of what is loosely bound. They leave out the layer's own vibrations and the entropy of its arrangements.", "°C": [200, 300, 400], "forward": {"rev-vdW-DF2_zero_point_change_to_the_top_eV": -0.02, "rev-vdW-DF2_prefactor_over_the_top_at_300_°C_per_s": "6.3e+12", "log10_rate_constant_per_s": {"rev-vdW-DF2": [11.0, 11.3, 11.6], "r²SCAN+rVV10": [10.9, 11.3, 11.5], "optB88-vdW": [10.8, 11.2, 11.5], "RPBE": [11.6, 11.8, 12.0], "range": [0.8, 0.6, 0.5], "range_without_RPBE": [0.2, 0.1, 0.1]}}, "backward": {"rev-vdW-DF2_zero_point_change_to_the_top_eV": -0.04, "rev-vdW-DF2_prefactor_over_the_top_at_300_°C_per_s": "4.9e+12", "log10_rate_constant_per_s": {"rev-vdW-DF2": [-11.5, -7.2, -4.2], "r²SCAN+rVV10": [-12.6, -8.1, -5.0], "optB88-vdW": [-11.2, -7.0, -4.1], "RPBE": [-11.6, -7.3, -4.3], "range": [1.4, 1.1, 0.9], "range_without_RPBE": [1.4, 1.1, 0.9]}}, "from_the_gas": {"about": "Of an ideal gas that is trapped at every collision, and then either leaves or takes this step, on 15 sites a nm². It assumes a free way to where the path begins, which may be a ready hole in the layer, so the real chance may be orders of magnitude lower.", "collisions_per_site_and_s_at_10_Pa": [12000.0, 11000.0, 10000.0], "log10_chance_per_collision_if_the_way_in_is_free": {"rev-vdW-DF2": [0.0, 0.0, 0.0], "r²SCAN+rVV10": [0.0, 0.0, 0.0], "optB88-vdW": [0.0, 0.0, 0.0], "RPBE": [-0.8, -1.3, -1.6], "range": [0.8, 1.3, 1.6], "range_without_RPBE": [0.0, 0.0, 0.0]}}}, "in_rev-vdW-DF2": {"apart": {"N2O*": "N to 3 Ru; N to 1 Ru; O to 1 Ru", "N*": "N to 3 Ru", "NO*": "N to 3 Ru"}, "along_the_path": {"before": {"eV_against_the_top_on_the_structures_mesh": -0.09, "parting_N1–N2_Å": 1.38, "bonded": "N to 3 Ru; N to 1 Ru; O to 1 Ru"}, "top": {"eV_against_the_top_on_the_structures_mesh": 0.0, "parting_N1–N2_Å": 1.64, "bonded": "N to 3 Ru; N to 1 Ru; O to 1 Ru"}, "after": {"eV_against_the_top_on_the_structures_mesh": -2.09, "parting_N1–N2_Å": 2.94, "bonded": "N to 3 Ru (×2)"}}, "at_the_top": {"bonds_to_the_slab_Å": {"N1–Ru(s)": [1.96, 2.02, 2.04], "N2–Ru(s)": [2.08], "O3–Ru(s)": [2.14]}, "own_bonds_Å": {"N1–N2": 1.64, "N2–O3": 1.3}, "bader_charge_e": -1.27, "bader_charges_e": {"N1": -0.71, "N2": 0.03, "O3": -0.58}, "work_function_eV": {"the_layer_alone": 3.85, "with_it": 4.01}, "wavenumbers_cm-1": "333i 175 218 330 394 455 494 622 1008", "to_the_nearest_spectators_Å": ["N2–H(l) 3.70", "O3–H(l) 3.73"], "structure_Å": "N1 0.00 0.00 1.09; N2 -0.45 1.36 1.89; O3 -1.74 1.45 1.92; Ru(s) -1.32 -0.82 -0.10; Ru(s) 1.51 -0.75 -0.02; Ru(s) 0.12 1.66 -0.09; Ru(s) -2.58 1.62 -0.05; H(l) -0.95 4.91 2.81; H(l) -4.03 4.39 1.85"}}, "notes": ["Some of the clean face's values are from a cell of another width."], "run_times": ["a search for a fragment's layers with the learned potential PET-MAD (244 atoms): 5,777 s on 16 vCPUs (AMD EPYC).", "anneals by molecular dynamics, and relaxations with a learned potential, and not DFT (136 atoms): 109 s on one shared H100.", "relaxations with a learned potential, and not DFT (136 atoms): 1 s on one shared H100.", "rev-vdW-DF2 relaxation of a slab in our DFT code, 4 runs (136 atoms): 282 to 364 s each on 16 vCPUs (AMD EPYC).", "rev-vdW-DF2 single point on a slab in our DFT code, with a search for lower electronic states, 4 runs (136 to 139 atoms): 92 to 2,029 s each on 16 vCPUs (AMD EPYC, Intel Xeon).", "a search for a fragment's poses with the learned potential PET-MAD (103 atoms): 631 s on 16 vCPUs (AMD EPYC).", "a search for a step's saddles with the learned potential PET-MAD, 2 runs (103 to 139 atoms): 449 to 1,195 s each on 16 vCPUs (AMD EPYC, Intel Xeon).", "a search for a fragment's poses among spectators with the learned potential PET-MAD (139 atoms): 1,710 s on 16 vCPUs (AMD EPYC).", "rev-vdW-DF2 search for a saddle and its ends in our DFT code, with the learned potential PET-MAD choosing the steps (139 atoms): 5,299 s on 16 vCPUs (Intel Xeon).", "r²SCAN+rVV10 single point on a slab in our DFT code, with a search for lower electronic states, 2 runs (136 to 139 atoms): 428 to 489 s each on 16 vCPUs (AMD EPYC).", "optB88-vdW single point on a slab in our DFT code, with a search for lower electronic states, 2 runs (136 to 139 atoms): 136 to 145 s each on 16 vCPUs (AMD EPYC).", "RPBE single point on a slab in our DFT code, with a search for lower electronic states, 2 runs (136 to 139 atoms): 107 to 117 s each on 16 vCPUs (AMD EPYC).", "rev-vdW-DF2 force constants of an adsorbate by finite differences in our DFT code (139 atoms): 962 s on 16 vCPUs (Intel Xeon)."]}